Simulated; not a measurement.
{"formula": "LaBiSe3", "space_group": "Pnma", "property": "refractive index and optical absorption", "method": {"name": "r²SCAN with spin–orbit coupling, by independent particles, with the shift that would give HSE06's gap without the coupling, and without excitons, local fields or phonons", "program": "dft", "known_error": "In our tests it missed 15 measured gaps of compounds of Tl, Pb or Bi by 0.4 eV on average, mostly too low, and eight refractive indices were 4% too high."}, "notes": ["Each transition is smeared by 0.1 eV, which limits how well an onset is placed.", "r²SCAN misplaces the f levels of La, so the transitions from or to them are unreliable.", "The remaining notes are on the crystal's structure and ground state.", "Without spin–orbit coupling, the gap in r²SCAN+rVV10 of a compound of Pb, Bi or Po can be far wider than the real one, as it is in PbTe and Bi₂Te₃.", "With spin–orbit coupling a gap in r²SCAN+rVV10 is usually too narrow, so it needn't be nearer the real one than the gap without."], "caution": "The crystal's structure or ground state is in some doubt; see the notes after the results.", "values": {"refractive_index_at_long_wavelengths": 3.63, "electronic_permittivity": 13.2, "refractive_index_at_589_nm": 4.4, "refractive_index_at_589_nm_by_polarisation": {"along a": 4.17, "along b": 4.26, "along c": 4.76}, "birefringence_at_long_wavelengths": 0.061, "birefringence_at_589_nm": 0.59, "abbe_number": null, "onset_of_direct_absorption_at_1_per_μm_eV": 1.32, "onset_above_band_gap_eV": 0.04, "onset_of_direct_absorption_at_10_per_μm_eV": 1.74, "direct_absorption_at_589_nm_per_μm": 23, "efficiency_of_an_ideal_solar_cell_0.5_μm_thick_by_direct_absorption_percent": 31.7}, "structure": {"cell": {"a": 8.023, "b": 4.188, "c": 16.242}, "sites": [["La", "4c", 0.1319, 0.25, 0.1987], ["Bi", "4c", 0.2806, 0.25, 0.9547], ["Se", "4c", 0.0039, 0.25, 0.3933], ["Se", "4c", 0.1559, 0.25, 0.7818], ["Se", "4c", 0.3742, 0.25, 0.5643]], "relaxed_in": "r²SCAN+rVV10", "starting_structure": "a calculated one from the Alexandria database"}, "ground_state": {"method": "r²SCAN+rVV10", "program": "dft", "energy_above_hull_meV_per_atom": 22, "magnetic_order": "none"}, "notes_on_the_results": {"notes": ["Every transition is moved up by 0.27 eV, which without the coupling would make the least direct gap 1.76 eV, as in HSE06. The coupling narrows r²SCAN's least direct gap by 0.43 eV, to 1.05 eV, which the shift makes 1.32 eV. It narrows r²SCAN's band gap by 0.45 eV, and the same change turns the 1.73 eV in HSE06 into 1.29 eV.", "Some polarisation reaches 1 per μm at 1.32 eV, and at 1.40 eV all of them do, a spread of 0.08 eV. By axis, it is first reached at 1.32 eV along a, 1.32 eV along b and 1.40 eV along c.", "Up to 8 eV, the mean ε₂, smoothed by 0.1 eV, has a peak of 16 at 2.7 eV.", "Light of 589 nm lies above the direct gap, so the index there is the real part of a complex one, which we haven't tested and which can change fast with the wavelength. The mean index doesn't rise from 656 nm to 486, where it is 4.45 and 4.30, so it has no Abbe number.", "Sunlight (AM1.5G) offers 36.2 mA/cm² above the band gap of 1.29 eV, of which a film 500 nm thick on a mirror, with no reflection at its front, absorbs 34.8. With only the radiative loss of a perfect absorber with that gap, a film's efficiency would be 31.7%.", "Without the coupling, by the same functional and shift, absorption would reach 1 per μm at 2.01 eV, which is 0.28 eV above its band gap of 1.73 eV; the spread between polarisations would be 0.23 eV; at 589 nm the absorption would be 1.3 per μm and the index 4.31; a film's efficiency would be 21.3%.", "The remaining notes are on the crystal's structure and ground state.", "The ground state's band edges weren't searched for again with spin–orbit coupling, so its gap with that may be too wide."]}, "run_times": {"this_property": ["r²SCAN single point, 2 runs (20 atoms): 20 s (16 k-points) and 88 s (80 k-points) on 4 vCPUs (Intel Xeon).", "r²SCAN single point with band energies, 2 runs (20 atoms, 16 k-points): 9 s (bands at 19 k-points) and 17 s (bands at 42 k-points) on 16 vCPUs (AMD EPYC).", "r²SCAN single point with band energies, 3 runs (20 atoms, 16 k-points): from 24 s (bands at 4 k-points) to 54 s (bands at 14 k-points) on 4 vCPUs (Intel Xeon), summing to 1.8 min.", "HSE06 single point with band energies (20 atoms, 30 k-points, bands at 6 k-points): 61 s on 32 vCPUs (Intel Xeon).", "r²SCAN+SOC single point with band energies (20 atoms, 16 k-points, with a search for the band edges over many further k-points): 21 s on 16 vCPUs (AMD EPYC).", "r²SCAN+SOC single point with independent-particle optics (20 atoms, 30 k-points, 810-point k-mesh for the optics, 588 bands): 15 min on 16 vCPUs (AMD EPYC).", "r²SCAN single point with independent-particle optics (20 atoms, 30 k-points, 810-point k-mesh for the optics, 294 bands): 1.7 min on 16 vCPUs (AMD EPYC).", "r²SCAN single point with independent-particle optics (20 atoms, 36 k-points, 18-point k-mesh for the optics, 294 bands, k·p interpolation between the k-points): 6.3 min on 4 vCPUs (Intel Xeon).", "Together these used 5.9 vCPU-hours."]}}